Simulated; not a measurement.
{"formula": "W4Mn", "space_group": "I4/m", "property": "Bader charges", "method": {"name": "r²SCAN, with Bader's analysis of the density", "program": "our DFT code", "known_error": "In our tests on over 100 crystals, our DFT code's and VASP's mean charges of an element differed by 0.01 e in the median, and by about 0.3 e at most, in perchlorates, where our DFT code's match a calculation with all the electrons."}, "notes": ["A Bader charge is not an oxidation state: in a salt it's usually smaller, and in an alloy it also counts how the atoms share the space.", "Our own script averages the atoms' charges, and gives any maximum of the density on a bond between two like atoms of a non-metal or metalloid to those atoms.", "Electrons between the atoms, as in an electride, count as an atom's unless the density has a maximum there.", "The values leave out spin–orbit coupling.", "The remaining notes are on the crystal's structure and ground state.", "r²SCAN can give a metal moments that are too large, or that the real one lacks, and can choose the wrong order."], "structure": {"cell": {"a": 6.965, "c": 3.164}, "sites": [["W", "8h", 0.1994, 0.3963, 0], ["Mn", "2a", 0, 0, 0]], "relaxed_in": "r²SCAN", "starting_structure": "a calculated one from the Alexandria database"}, "values": {"mean_charges_e": {"W": -0.06, "Mn": 0.26}, "mean_basin_volumes_Å3": {"W": 16.3, "Mn": 11.6}}, "ground_state": {"method": "r²SCAN", "program": "our DFT code", "energy_above_hull_meV_per_atom": 136, "magnetic_order": "antiferromagnetic"}, "run_times": {"this_property": ["Our DFT code, r²SCAN single point with Bader charges (10 atoms, 550 k-points, spin-polarised): 38 s on 16 vCPUs (Intel Xeon)."]}}